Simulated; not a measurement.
{"formula": "CrH2Br6", "space_group": "C2/c", "property": "Bader charges", "method": {"name": "r²SCAN+U+rVV10 (U = 1 eV on Cr), with Bader's analysis of the density", "program": "our DFT code", "known_error": "In our tests on over 100 crystals, our DFT code's and VASP's mean charges of an element differed by 0.01 e in the median, and by about 0.3 e at most, in perchlorates, where our DFT code's match a calculation with all the electrons."}, "notes": ["Sites are numbered by element in the order of the structure's list, and are given only where an element's atoms differ by 0.05 e or more.", "A Bader charge is not an oxidation state: in a salt it's usually smaller, and in an alloy it also counts how the atoms share the space.", "Our own script averages the atoms' charges, and gives any maximum of the density on a bond between two like atoms of a non-metal or metalloid to those atoms.", "The remaining notes are on the crystal's structure and ground state.", "In our tests on five chlorides and bromides, the gap in r²SCAN with a U was up to 1.5 eV too narrow.", "r²SCAN+U+rVV10 can choose the wrong magnetic order, or give one to a crystal that really has none."], "caution": "The crystal's structure or ground state is in some doubt; see the notes after the results.", "values": {"mean_charges_e": {"Cr": 1.48, "H": 0.19, "Br": -0.31}, "charges_of_unlike_sites_e": {"Br1": -0.49, "Br2": -0.26, "Br3": -0.17}, "mean_basin_volumes_Å3": {"Cr": 10.0, "H": 5.6, "Br": 35.8}}, "structure": {"cell": {"a": 12.996, "b": 11.832, "c": 6.322, "beta": 77.39}, "sites": [["Cr", "4e", 0, 0.0757, 0.25], ["H", "8f", 0.1439, 0.4764, 0.6445], ["Br", "8f", 0.1137, 0.0687, 0.8737], ["Br", "8f", 0.0973, 0.2459, 0.3281], ["Br", "8f", 0.1377, 0.4026, 0.8287]], "relaxed_in": "r²SCAN+U+rVV10 (U = 1 eV on Cr)", "starting_structure": "a calculated one from the Alexandria database"}, "ground_state": {"method": "r²SCAN+U+rVV10", "program": "our DFT code", "energy_above_hull_meV_per_atom": 96, "magnetic_order": "ferromagnetic", "kind_of_order_is_decided_in_this_method": false}, "notes_on_the_results": {"notes": ["The remaining notes are on the crystal's structure and ground state.", "The crystal's relaxation moved far from the starting structure.", "The magnetic order is undecided, since the lowest states are too close to rank with confidence.", "The gap depends on the order: in r²SCAN+U+rVV10 and on the same k-points, another state, with opposed spins and no net moment, has a gap that is 0.05 eV wider."]}, "run_times": {"this_property": ["Our DFT code, r²SCAN+U+rVV10 single point with Bader charges (18 atoms, 96 k-points, spin-polarised): 74 s on 16 vCPUs (Intel Xeon)."]}}